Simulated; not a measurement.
{"material": "amorphous Sc₀.₇Be₀.₃O₀.₈₂N₀.₃₅ on GaN", "family": "amorphous insulators on GaN and silicon carbide", "design": {"channel": "GaN", "host": "Sc", "guest": "Be", "share": 0.3, "nitrogen": 0.3}, "what": "one periodic stack of amorphous Sc₀.₇Be₀.₃O₀.₈₂N₀.₃₅ and GaN(0001), with two interfaces", "formula": "Be18Ga120Sc41H18N143O54", "method": "Quenched from the melt with the learned potential PET-MAD, and partly relaxed in r²SCAN with the channel's inner planes held. The barriers use this stack's line-up, HSE06 edges for the channel, and dielectric-dependent PBE0 edges for the vibrating glass. The channel is two mirrored halves, whose backs are capped with hydrogen and face each other across a gap.", "check_against_measurements": {"summary": "Barriers for holes were compared with 18 photoemission values from three groups, mostly of simple oxides on GaN. A change of insulator within one group's values was 0.63 eV off, against 1.03 eV for predicting no change, but among the metal oxides alone it was hardly better than predicting no change. Barriers for electrons failed the same check (1.6 eV off, no better than no change), and oxynitrides, the interface's own dipole and the other properties are unchecked.", "properties": {"barrier for holes": {"bar": "missed, with an error in a change of 0.63 eV, where 0.5 was allowed and predicting no change gives 1.03", "least_change_taken_as_resolved": "0.65 eV"}}, "failed": {"barrier for electrons": "an error in a change of 1.63 eV, against a bar of 0.50 and 1.60 for predicting no change"}}, "known_limit": "Against 12 measured cases on GaN and SiC, ten of this method's conduction edges were within about 0.8 eV, as often high as low. MgO's was about 3 eV too low, and that of an oxide of Al and Ti 1.5 eV too high. So a change in the barrier for electrons between insulators was no better than predicting none.", "caveats": ["By our own rule, a cell is partly crystallised if its cations' strongest Bragg peak is over half a perfect crystal's. Glassy ones have 0.15 to 0.4 of it, and some lie between.", "The hybrid's gaps of these glasses can miss those of real films by about 2 eV either way. Silica's is 9.9 eV against a measured 8.9 (Afanas'ev and Stesmans, 2000), and MgO's barriers on GaN are 2.3 eV for holes and 0.1 for electrons, against a measured 1.2 and 2.8 (Supardan and colleagues, 2019)."], "quench_ps": 13.8, "partly_crystallised": false, "strongest_bragg_peak_of_the_cations": 0.228, "barriers_ev": {"electrons": 1.388, "holes": -0.174}, "r2scan_gap_at_one_k_point_ev": 1.599, "largest_force_left_ev_angstrom": 0.134, "structure_from_learned_potential": {"lattice_angstrom": [[9.567, 5.524, 0.0], [-9.567, 5.524, 0.0], [0.0, 0.0, 46.2]], "sites_fractional": [["Ga", 0.0023, 0.4987, 0.6063], ["Ga", 0.1714, 0.838, 0.6099], ["Ga", 0.9971, 0.9971, 0.606], ["Ga", 0.1629, 0.3361, 0.6074], ["Ga", 0.3304, 0.6657, 0.6094], ["Ga", 0.327, 0.1622, 0.6092], ["Ga", 0.501, 0.5009, 0.6053], ["Ga", 0.6665, 0.8298, 0.6055], ["Ga", 0.5012, 0.9989, 0.6063], ["Ga", 0.6584, 0.3242, 0.6074], ["Ga", 0.84, 0.6718, 0.6078], ["Ga", 0.8314, 0.1649, 0.6062], ["N", 0.1661, 0.6681, 0.5942], ["N", 0.3365, 0.0028, 0.5934], ["N", 0.1628, 0.1678, 0.5944], ["N", 0.3308, 0.4996, 0.5939], ["N", 0.4989, 0.8299, 0.5938], ["N", 0.4944, 0.3295, 0.5936], ["N", 0.6703, 0.6662, 0.5926], ["N", 0.831, 0.9983, 0.5929], ["N", 0.6665, 0.1649, 0.5925], ["N", 0.8305, 0.4974, 0.5953], ["N", 0.0053, 0.8357, 0.5929], ["N", 0.9974, 0.3316, 0.5925], ["Ga", 0.167, 0.6677, 0.5517], ["Ga", 0.3333, 0.0004, 0.5514], ["Ga", 0.1668, 0.1671, 0.5514], ["Ga", 0.3326, 0.5002, 0.5513], ["Ga", 0.4993, 0.8326, 0.5511], ["Ga", 0.499, 0.3321, 0.5512], ["Ga", 0.6677, 0.6667, 0.5506], ["Ga", 0.8333, 1.0, 0.5505], ["Ga", 0.6665, 0.1664, 0.5506], ["Ga", 0.8327, 0.4997, 0.5517], ["Ga", 0.0013, 0.8335, 0.551], ["Ga", 0.9999, 0.3331, 0.5506], ["N", 0.0, 0.5, 0.5372], ["N", 0.1667, 0.8333, 0.5372], ["N", 0.0, 0.0, 0.5372], ["N", 0.1667, 0.3333, 0.5372], ["N", 0.3333, 0.6667, 0.5372], ["N", 0.3333, 0.1667, 0.5372], ["N", 0.5, 0.5, 0.5372], ["N", 0.6667, 0.8333, 0.5372], ["N", 0.5, 0.0, 0.5372], ["N", 0.6667, 0.3333, 0.5372], ["N", 0.8333, 0.6667, 0.5372], ["N", 0.8333, 0.1667, 0.5372], ["Ga", 0.0, 0.5, 0.4949], ["Ga", 0.1667, 0.8333, 0.4949], ["Ga", 0.0, 0.0, 0.4949], ["Ga", 0.1667, 0.3333, 0.4949], ["Ga", 0.3333, 0.6667, 0.4949], ["Ga", 0.3333, 0.1667, 0.4949], ["Ga", 0.5, 0.5, 0.4949], ["Ga", 0.6667, 0.8333, 0.4949], ["Ga", 0.5, 0.0, 0.4949], ["Ga", 0.6667, 0.3333, 0.4949], ["Ga", 0.8333, 0.6667, 0.4949], ["Ga", 0.8333, 0.1667, 0.4949], ["N", 0.1667, 0.6667, 0.481], ["N", 0.3333, 1.0, 0.481], ["N", 0.1667, 0.1667, 0.481], ["N", 0.3333, 0.5, 0.481], ["N", 0.5, 0.8333, 0.481], ["N", 0.5, 0.3333, 0.481], ["N", 0.6667, 0.6667, 0.481], ["N", 0.8333, 1.0, 0.481], ["N", 0.6667, 0.1667, 0.481], ["N", 0.8333, 0.5, 0.481], ["N", 0.0, 0.8333, 0.481], ["N", 1.0, 0.3333, 0.481], ["Ga", 0.1667, 0.6667, 0.4387], ["Ga", 0.3333, 1.0, 0.4387], ["Ga", 0.1667, 0.1667, 0.4387], ["Ga", 0.3333, 0.5, 0.4387], ["Ga", 0.5, 0.8333, 0.4387], ["Ga", 0.5, 0.3333, 0.4387], ["Ga", 0.6667, 0.6667, 0.4387], ["Ga", 0.8333, 1.0, 0.4387], ["Ga", 0.6667, 0.1667, 0.4387], ["Ga", 0.8333, 0.5, 0.4387], ["Ga", 0.0, 0.8333, 0.4387], ["Ga", 1.0, 0.3333, 0.4387], ["N", 0.0, 0.5, 0.4248], ["N", 0.1667, 0.8333, 0.4248], ["N", 0.0, 0.0, 0.4248], ["N", 0.1667, 0.3333, 0.4248], ["N", 0.3333, 0.6667, 0.4248], ["N", 0.3333, 0.1667, 0.4248], ["N", 0.5, 0.5, 0.4248], ["N", 0.6667, 0.8333, 0.4248], ["N", 0.5, 0.0, 0.4248], ["N", 0.6667, 0.3333, 0.4248], ["N", 0.8333, 0.6667, 0.4248], ["N", 0.8333, 0.1667, 0.4248], ["Ga", 0.0, 0.5, 0.3824], ["Ga", 0.1667, 0.8333, 0.3824], ["Ga", 0.0, 0.0, 0.3824], ["Ga", 0.1667, 0.3333, 0.3824], ["Ga", 0.3333, 0.6667, 0.3824], ["Ga", 0.3333, 0.1667, 0.3824], ["Ga", 0.5, 0.5, 0.3824], ["Ga", 0.6667, 0.8333, 0.3824], ["Ga", 0.5, 0.0, 0.3824], ["Ga", 0.6667, 0.3333, 0.3824], ["Ga", 0.8333, 0.6667, 0.3824], ["Ga", 0.8333, 0.1667, 0.3824], ["N", 0.1667, 0.6667, 0.3686], ["N", 0.3333, 1.0, 0.3686], ["N", 0.1667, 0.1667, 0.3686], ["N", 0.3333, 0.5, 0.3686], ["N", 0.5, 0.8333, 0.3686], ["N", 0.5, 0.3333, 0.3686], ["N", 0.6667, 0.6667, 0.3686], ["N", 0.8333, 1.0, 0.3686], ["N", 0.6667, 0.1667, 0.3686], ["N", 0.8333, 0.5, 0.3686], ["N", 0.0, 0.8333, 0.3686], ["N", 1.0, 0.3333, 0.3686], ["H", 0.3333, 1.0, 0.3465], ["H", 0.1667, 0.1667, 0.3465], ["H", 0.3333, 0.5, 0.3465], ["H", 0.5, 0.8333, 0.3465], ["H", 0.6667, 0.6667, 0.3465], ["H", 0.6667, 0.1667, 0.3465], ["H", 0.8333, 0.5, 0.3465], ["H", 0.0, 0.8333, 0.3465], ["H", 1.0, 0.3333, 0.3465], ["Ga", 0.0041, 0.5014, 0.001], ["Ga", 0.1703, 0.8362, 0.9986], ["Ga", 0.0027, 0.0015, 0.9983], ["Ga", 0.1676, 0.332, 0.0025], ["Ga", 0.3349, 0.6662, 0.0023], ["Ga", 0.3344, 0.1687, 0.0016], ["Ga", 0.5026, 0.5041, 0.0005], ["Ga", 0.6694, 0.835, 0.9995], ["Ga", 0.4995, 0.0004, 0.002], ["Ga", 0.6726, 0.3406, 0.0005], ["Ga", 0.8392, 0.6719, 0.9977], ["Ga", 0.8381, 0.1682, 0.0022], ["N", 0.169, 0.6691, 0.0144], ["N", 0.3342, 0.0026, 0.0148], ["N", 0.1663, 0.1648, 0.0145], ["N", 0.3354, 0.4989, 0.0149], ["N", 0.5033, 0.8346, 0.014], ["N", 0.5035, 0.3372, 0.0134], ["N", 0.6712, 0.6686, 0.0131], ["N", 0.836, 0.9996, 0.014], ["N", 0.6695, 0.171, 0.014], ["N", 0.8389, 0.5063, 0.0133], ["N", 0.0025, 0.8355, 0.013], ["N", 0.0027, 0.3355, 0.0151], ["Ga", 0.1667, 0.6674, 0.0564], ["Ga", 0.3327, 0.9997, 0.0566], ["Ga", 0.1659, 0.1654, 0.0566], ["Ga", 0.3339, 0.4998, 0.0569], ["Ga", 0.501, 0.8335, 0.0565], ["Ga", 0.5006, 0.334, 0.0563], ["Ga", 0.668, 0.6672, 0.0558], ["Ga", 0.8342, 0.9994, 0.0562], ["Ga", 0.6671, 0.1675, 0.0564], ["Ga", 0.8343, 0.5017, 0.056], ["Ga", 0.0004, 0.8336, 0.0554], ["Ga", 0.0003, 0.3339, 0.057], ["N", 0.0, 0.5, 0.0701], ["N", 0.1667, 0.8333, 0.0701], ["N", 0.0, 0.0, 0.0701], ["N", 0.1667, 0.3333, 0.0701], ["N", 0.3333, 0.6667, 0.0701], ["N", 0.3333, 0.1667, 0.0701], ["N", 0.5, 0.5, 0.0701], ["N", 0.6667, 0.8333, 0.0701], ["N", 0.5, 0.0, 0.0701], ["N", 0.6667, 0.3333, 0.0701], ["N", 0.8333, 0.6667, 0.0701], ["N", 0.8333, 0.1667, 0.0701], ["Ga", 0.0, 0.5, 0.1124], ["Ga", 0.1667, 0.8333, 0.1124], ["Ga", 0.0, 0.0, 0.1124], ["Ga", 0.1667, 0.3333, 0.1124], ["Ga", 0.3333, 0.6667, 0.1124], ["Ga", 0.3333, 0.1667, 0.1124], ["Ga", 0.5, 0.5, 0.1124], ["Ga", 0.6667, 0.8333, 0.1124], ["Ga", 0.5, 0.0, 0.1124], ["Ga", 0.6667, 0.3333, 0.1124], ["Ga", 0.8333, 0.6667, 0.1124], ["Ga", 0.8333, 0.1667, 0.1124], ["N", 0.1667, 0.6667, 0.1263], ["N", 0.3333, 1.0, 0.1263], ["N", 0.1667, 0.1667, 0.1263], ["N", 0.3333, 0.5, 0.1263], ["N", 0.5, 0.8333, 0.1263], ["N", 0.5, 0.3333, 0.1263], ["N", 0.6667, 0.6667, 0.1263], ["N", 0.8333, 1.0, 0.1263], ["N", 0.6667, 0.1667, 0.1263], ["N", 0.8333, 0.5, 0.1263], ["N", 0.0, 0.8333, 0.1263], ["N", 1.0, 0.3333, 0.1263], ["Ga", 0.1667, 0.6667, 0.1686], ["Ga", 0.3333, 1.0, 0.1686], ["Ga", 0.1667, 0.1667, 0.1686], ["Ga", 0.3333, 0.5, 0.1686], ["Ga", 0.5, 0.8333, 0.1686], ["Ga", 0.5, 0.3333, 0.1686], ["Ga", 0.6667, 0.6667, 0.1686], ["Ga", 0.8333, 1.0, 0.1686], ["Ga", 0.6667, 0.1667, 0.1686], ["Ga", 0.8333, 0.5, 0.1686], ["Ga", 0.0, 0.8333, 0.1686], ["Ga", 1.0, 0.3333, 0.1686], ["N", 0.0, 0.5, 0.1825], ["N", 0.1667, 0.8333, 0.1825], ["N", 0.0, 0.0, 0.1825], ["N", 0.1667, 0.3333, 0.1825], ["N", 0.3333, 0.6667, 0.1825], ["N", 0.3333, 0.1667, 0.1825], ["N", 0.5, 0.5, 0.1825], ["N", 0.6667, 0.8333, 0.1825], ["N", 0.5, 0.0, 0.1825], ["N", 0.6667, 0.3333, 0.1825], ["N", 0.8333, 0.6667, 0.1825], ["N", 0.8333, 0.1667, 0.1825], ["Ga", 0.0, 0.5, 0.2249], ["Ga", 0.1667, 0.8333, 0.2249], ["Ga", 0.0, 0.0, 0.2249], ["Ga", 0.1667, 0.3333, 0.2249], ["Ga", 0.3333, 0.6667, 0.2249], ["Ga", 0.3333, 0.1667, 0.2249], ["Ga", 0.5, 0.5, 0.2249], ["Ga", 0.6667, 0.8333, 0.2249], ["Ga", 0.5, 0.0, 0.2249], ["Ga", 0.6667, 0.3333, 0.2249], ["Ga", 0.8333, 0.6667, 0.2249], ["Ga", 0.8333, 0.1667, 0.2249], ["N", 0.1667, 0.6667, 0.2387], ["N", 0.3333, 1.0, 0.2387], ["N", 0.1667, 0.1667, 0.2387], ["N", 0.3333, 0.5, 0.2387], ["N", 0.5, 0.8333, 0.2387], ["N", 0.5, 0.3333, 0.2387], ["N", 0.6667, 0.6667, 0.2387], ["N", 0.8333, 1.0, 0.2387], ["N", 0.6667, 0.1667, 0.2387], ["N", 0.8333, 0.5, 0.2387], ["N", 0.0, 0.8333, 0.2387], ["N", 1.0, 0.3333, 0.2387], ["H", 0.3333, 1.0, 0.2608], ["H", 0.1667, 0.1667, 0.2608], ["H", 0.3333, 0.5, 0.2608], ["H", 0.5, 0.8333, 0.2608], ["H", 0.6667, 0.6667, 0.2608], ["H", 0.6667, 0.1667, 0.2608], ["H", 0.8333, 0.5, 0.2608], ["H", 0.0, 0.8333, 0.2608], ["H", 1.0, 0.3333, 0.2608], ["N", 0.4986, 0.1103, 0.8586], ["Be", 0.2689, 0.0176, 0.6668], ["N", 0.6444, 0.3085, 0.6491], ["Sc", 0.6869, 0.6843, 0.9314], ["O", 0.6271, 0.9212, 0.8312], ["O", 0.8346, 0.1659, 0.6469], ["N", 0.8656, 0.6955, 0.6496], ["Be", 0.8313, 0.8544, 0.7184], ["Sc", 0.9567, 0.3354, 0.8294], ["Be", 0.184, 0.813, 0.8968], ["O", 0.012, 0.6232, 0.7536], ["Sc", 0.6864, 0.1966, 0.8841], ["O", 0.3117, 0.7822, 0.9015], ["Sc", 0.4937, 0.6548, 0.6692], ["O", 0.5119, 0.5096, 0.6454], ["Sc", 0.5127, 0.3549, 0.9336], ["Be", 0.1684, 0.7802, 0.8062], ["Sc", 0.6702, 0.168, 0.9451], ["Sc", 0.2876, 0.4384, 0.8889], ["N", 0.5309, 0.8232, 0.6974], ["O", 0.7085, 0.721, 0.7331], ["Sc", 0.8232, 0.4971, 0.6577], ["N", 0.1121, 0.4266, 0.8634], ["O", 0.8392, 0.5161, 0.7], ["Be", 0.405, 0.7118, 0.8935], ["Be", 0.7163, 0.2357, 0.7696], ["Sc", 0.8896, 0.5606, 0.8046], ["O", 0.175, 0.6894, 0.6973], ["Sc", 0.4542, 0.9018, 0.8517], ["O", 0.4991, 0.0195, 0.9624], ["Sc", 0.6977, 0.9855, 0.6709], ["N", 0.2655, 0.9785, 0.7025], ["O", 0.0383, 0.6853, 0.9112], ["O", 0.8057, 0.337, 0.7958], ["Be", 0.3187, 0.2968, 0.8307], ["O", 0.312, 0.3078, 0.9171], ["Sc", 0.3401, 0.0206, 0.9382], ["O", 0.8661, 0.373, 0.9029], ["O", 0.9996, 0.0037, 0.9578], ["Sc", 0.4831, 0.3374, 0.6639], ["O", 0.5338, 0.0064, 0.6469], ["Sc", 0.8243, 0.0002, 0.9372], ["Sc", 0.0999, 0.2233, 0.7883], ["Be", 0.0275, 0.4202, 0.8927], ["Sc", 0.8518, 0.6372, 0.7347], ["Sc", 0.4522, 0.1323, 0.7218], ["Sc", 0.3232, 0.1011, 0.7907], ["Be", 0.6074, 0.1573, 0.6623], ["N", 0.4343, 0.6952, 0.8601], ["Sc", 0.4447, 0.6759, 0.7318], ["N", 0.8398, 0.856, 0.9091], ["O", 0.8738, 0.9555, 0.8485], ["O", 0.2301, 0.1186, 0.8337], ["O", 0.4421, 0.6201, 0.9141], ["O", 0.4638, 0.5177, 0.764], ["Be", 0.7982, 0.0465, 0.8338], ["O", 0.3293, 0.187, 0.9609], ["O", 0.777, 0.187, 0.8481], ["N", 0.2572, 0.3936, 0.8124], ["O", 0.48, 0.3333, 0.706], ["Sc", 0.052, 0.7799, 0.6802], ["Sc", 0.1812, 0.5197, 0.6782], ["Sc", 0.0231, 0.8601, 0.931], ["Be", 0.3913, 0.4341, 0.7934], ["O", 0.3305, 0.644, 0.9627], ["Sc", 0.6527, 0.7004, 0.776], ["O", 0.8173, 0.9885, 0.7093], ["O", 0.028, 0.772, 0.818], ["O", 0.9699, 0.9789, 0.6473], ["N", 0.3336, 0.6656, 0.6503], ["N", 0.2081, 0.9692, 0.9015], ["N", 0.303, 0.1631, 0.6507], ["O", 0.2406, 0.8863, 0.7786], ["N", 0.5333, 0.1119, 0.7891], ["O", 0.5219, 0.1916, 0.9161], ["Be", 0.4139, 0.5888, 0.9466], ["O", 0.9672, 0.3265, 0.6939], ["O", 0.6816, 0.8332, 0.9592], ["Sc", 0.7814, 0.3116, 0.7124], ["O", 0.2894, 0.6763, 0.7557], ["O", 0.7955, 0.1809, 0.7464], ["N", 0.1822, 0.8422, 0.9582], ["O", 0.62, 0.6721, 0.8207], ["O", 0.0194, 0.4915, 0.9605], ["Be", 0.841, 0.8272, 0.6508], ["Sc", 0.634, 0.9859, 0.7299], ["Sc", 0.136, 0.0246, 0.7339], ["O", 0.1207, 0.3283, 0.6486], ["Sc", 0.8539, 0.5148, 0.9287], ["N", 0.0796, 0.0323, 0.7796], ["O", 0.4377, 0.9485, 0.7399], ["O", 0.103, 0.3359, 0.7536], ["Sc", 0.4437, 0.9015, 0.783], ["N", 0.3452, 0.5213, 0.7016], ["Sc", 0.0288, 0.956, 0.8204], ["Be", 0.0892, 0.4009, 0.9482], ["O", 0.7474, 0.577, 0.7759], ["N", 0.4711, 0.3443, 0.8077], ["Sc", 0.5511, 0.3766, 0.7654], ["Sc", 0.6291, 0.2371, 0.823], ["Sc", 0.2458, 0.5681, 0.8329], ["N", 0.3485, 0.2016, 0.7527], ["Sc", 0.3159, 0.3441, 0.7243], ["N", 0.0719, 0.5424, 0.8087], ["Be", 0.2394, 0.2533, 0.9466], ["Sc", 0.1888, 0.6735, 0.9393], ["Sc", 0.97, 0.195, 0.7236], ["O", 0.9865, 0.4662, 0.6474], ["O", 0.3102, 0.8019, 0.8219], ["O", 0.3928, 0.3566, 0.8626], ["Sc", 0.3404, 0.1369, 0.8738], ["O", 0.8351, 0.1635, 0.9624], ["O", 0.5808, 0.8355, 0.7648], ["O", 0.9333, 0.1555, 0.8131], ["O", 0.1583, 0.3196, 0.9622], ["O", 0.5018, 0.5212, 0.9595], ["Sc", 0.3598, 0.8428, 0.6728], ["N", 0.1339, 0.1769, 0.7087], ["O", 0.6764, 0.5104, 0.9131], ["Sc", 0.1223, 0.1576, 0.665], ["O", 0.7415, 0.4605, 0.8379], ["N", 0.6294, 0.1279, 0.6962], ["O", 0.6657, 0.3118, 0.7455], ["Sc", 0.1034, 0.5158, 0.7667], ["O", 0.1392, 0.4586, 0.918], ["O", 0.6852, 0.356, 0.9596], ["N", 0.9706, 0.8341, 0.717], ["O", 0.705, 0.0688, 0.9116], ["O", 0.6926, 0.8227, 0.6472], ["Be", 0.5713, 0.7608, 0.8382], ["Sc", 0.2184, 0.7993, 0.7363], ["Be", 0.853, 0.8995, 0.8777], ["O", 0.8464, 0.6773, 0.9563], ["Sc", 0.5812, 0.4897, 0.8399], ["Be", 0.9601, 0.3086, 0.6578], ["N", 0.208, 0.8703, 0.6497]]}, "structure_after_r2scan": {"lattice_angstrom": [[9.567, 5.524, 0.0], [-9.567, 5.524, 0.0], [0.0, 0.0, 46.2]], "sites_fractional": [["Ga", 0.0008, 0.4969, 0.6065], ["Ga", 0.1714, 0.8371, 0.6097], ["Ga", 0.9965, 0.9955, 0.6061], ["Ga", 0.1618, 0.3344, 0.6076], ["Ga", 0.3296, 0.6646, 0.6097], ["Ga", 0.3263, 0.1612, 0.6089], ["Ga", 0.5005, 0.5002, 0.6054], ["Ga", 0.6659, 0.8289, 0.6058], ["Ga", 0.5007, 0.9977, 0.6066], ["Ga", 0.6584, 0.3231, 0.6076], ["Ga", 0.8395, 0.6704, 0.6081], ["Ga", 0.8307, 0.1634, 0.6063], ["N", 0.165, 0.6663, 0.5942], ["N", 0.3368, 0.0022, 0.5932], ["N", 0.1615, 0.1663, 0.5942], ["N", 0.3301, 0.4983, 0.5939], ["N", 0.4987, 0.8289, 0.5938], ["N", 0.4945, 0.3289, 0.5935], ["N", 0.6699, 0.6656, 0.5927], ["N", 0.8307, 0.9971, 0.5929], ["N", 0.6661, 0.1635, 0.5925], ["N", 0.8302, 0.4964, 0.5949], ["N", 0.0048, 0.8347, 0.5929], ["N", 0.9968, 0.3304, 0.5925], ["Ga", 0.167, 0.6675, 0.5519], ["Ga", 0.3336, 0.0004, 0.5515], ["Ga", 0.1664, 0.167, 0.5515], ["Ga", 0.3324, 0.5001, 0.5515], ["Ga", 0.4994, 0.8325, 0.5514], ["Ga", 0.4989, 0.332, 0.5514], ["Ga", 0.6678, 0.6667, 0.5508], ["Ga", 0.8331, 0.9998, 0.5508], ["Ga", 0.6664, 0.1663, 0.5508], ["Ga", 0.8327, 0.4997, 0.5518], ["Ga", 0.0013, 0.8334, 0.5512], ["Ga", 0.9998, 0.3331, 0.5507], ["N", 0.0, 0.5, 0.5372], ["N", 0.1667, 0.8333, 0.5372], ["N", 0.0, 0.0, 0.5372], ["N", 0.1667, 0.3333, 0.5372], ["N", 0.3333, 0.6667, 0.5372], ["N", 0.3333, 0.1667, 0.5372], ["N", 0.5, 0.5, 0.5372], ["N", 0.6667, 0.8333, 0.5372], ["N", 0.5, 0.0, 0.5372], ["N", 0.6667, 0.3333, 0.5372], ["N", 0.8333, 0.6667, 0.5372], ["N", 0.8333, 0.1667, 0.5372], ["Ga", 0.0, 0.5, 0.4949], ["Ga", 0.1667, 0.8333, 0.4949], ["Ga", 0.0, 0.0, 0.4949], ["Ga", 0.1667, 0.3333, 0.4949], ["Ga", 0.3333, 0.6667, 0.4949], ["Ga", 0.3333, 0.1667, 0.4949], ["Ga", 0.5, 0.5, 0.4949], ["Ga", 0.6667, 0.8333, 0.4949], ["Ga", 0.5, 0.0, 0.4949], ["Ga", 0.6667, 0.3333, 0.4949], ["Ga", 0.8333, 0.6667, 0.4949], ["Ga", 0.8333, 0.1667, 0.4949], ["N", 0.1667, 0.6667, 0.481], ["N", 0.3333, 1.0, 0.481], ["N", 0.1667, 0.1667, 0.481], ["N", 0.3333, 0.5, 0.481], ["N", 0.5, 0.8333, 0.481], ["N", 0.5, 0.3333, 0.481], ["N", 0.6667, 0.6667, 0.481], ["N", 0.8333, 1.0, 0.481], ["N", 0.6667, 0.1667, 0.481], ["N", 0.8333, 0.5, 0.481], ["N", 0.0, 0.8333, 0.481], ["N", 1.0, 0.3333, 0.481], ["Ga", 0.1667, 0.6667, 0.4387], ["Ga", 0.3333, 1.0, 0.4387], ["Ga", 0.1667, 0.1667, 0.4387], ["Ga", 0.3333, 0.5, 0.4387], ["Ga", 0.5, 0.8333, 0.4387], ["Ga", 0.5, 0.3333, 0.4387], ["Ga", 0.6667, 0.6667, 0.4387], ["Ga", 0.8333, 1.0, 0.4387], ["Ga", 0.6667, 0.1667, 0.4387], ["Ga", 0.8333, 0.5, 0.4387], ["Ga", 0.0, 0.8333, 0.4387], ["Ga", 1.0, 0.3333, 0.4387], ["N", 0.0, 0.5, 0.4248], ["N", 0.1667, 0.8333, 0.4248], ["N", 0.0, 0.0, 0.4248], ["N", 0.1667, 0.3333, 0.4248], ["N", 0.3333, 0.6667, 0.4248], ["N", 0.3333, 0.1667, 0.4248], ["N", 0.5, 0.5, 0.4248], ["N", 0.6667, 0.8333, 0.4248], ["N", 0.5, 0.0, 0.4248], ["N", 0.6667, 0.3333, 0.4248], ["N", 0.8333, 0.6667, 0.4248], ["N", 0.8333, 0.1667, 0.4248], ["Ga", 0.0, 0.5, 0.3824], ["Ga", 0.1667, 0.8333, 0.3824], ["Ga", 0.0, 0.0, 0.3824], ["Ga", 0.1667, 0.3333, 0.3824], ["Ga", 0.3333, 0.6667, 0.3824], ["Ga", 0.3333, 0.1667, 0.3824], ["Ga", 0.5, 0.5, 0.3824], ["Ga", 0.6667, 0.8333, 0.3824], ["Ga", 0.5, 0.0, 0.3824], ["Ga", 0.6667, 0.3333, 0.3824], ["Ga", 0.8333, 0.6667, 0.3824], ["Ga", 0.8333, 0.1667, 0.3824], ["N", 0.1667, 0.6667, 0.3686], ["N", 0.3333, 1.0, 0.3686], ["N", 0.1667, 0.1667, 0.3686], ["N", 0.3333, 0.5, 0.3686], ["N", 0.5, 0.8333, 0.3686], ["N", 0.5, 0.3333, 0.3686], ["N", 0.6667, 0.6667, 0.3686], ["N", 0.8333, 1.0, 0.3686], ["N", 0.6667, 0.1667, 0.3686], ["N", 0.8333, 0.5, 0.3686], ["N", 0.0, 0.8333, 0.3686], ["N", 1.0, 0.3333, 0.3686], ["H", 0.3333, 1.0, 0.3465], ["H", 0.1667, 0.1667, 0.3465], ["H", 0.3333, 0.5, 0.3465], ["H", 0.5, 0.8333, 0.3465], ["H", 0.6667, 0.6667, 0.3465], ["H", 0.6667, 0.1667, 0.3465], ["H", 0.8333, 0.5, 0.3465], ["H", 0.0, 0.8333, 0.3465], ["H", 1.0, 0.3333, 0.3465], ["Ga", 0.0024, 0.5009, 0.0008], ["Ga", 0.1688, 0.8356, 0.9983], ["Ga", 0.0012, 0.0014, 0.998], ["Ga", 0.1663, 0.3319, 0.0022], ["Ga", 0.3335, 0.6659, 0.0019], ["Ga", 0.333, 0.1686, 0.0013], ["Ga", 0.501, 0.5042, 0.0003], ["Ga", 0.6682, 0.8348, 0.9994], ["Ga", 0.4983, 0.0006, 0.0016], ["Ga", 0.671, 0.3404, 0.0001], ["Ga", 0.8375, 0.6713, 0.9975], ["Ga", 0.8368, 0.168, 0.0017], ["N", 0.1678, 0.6685, 0.0143], ["N", 0.3332, 0.0028, 0.0146], ["N", 0.1654, 0.165, 0.0144], ["N", 0.3342, 0.4989, 0.0149], ["N", 0.502, 0.8346, 0.0138], ["N", 0.5023, 0.3372, 0.0133], ["N", 0.6701, 0.6685, 0.0131], ["N", 0.8349, 0.9997, 0.0138], ["N", 0.6686, 0.1711, 0.0138], ["N", 0.8373, 0.5058, 0.0132], ["N", 0.0011, 0.8354, 0.0128], ["N", 0.0015, 0.3351, 0.015], ["Ga", 0.1667, 0.6675, 0.0562], ["Ga", 0.3325, 0.9998, 0.0564], ["Ga", 0.1657, 0.1654, 0.0564], ["Ga", 0.3337, 0.4997, 0.0567], ["Ga", 0.5009, 0.8337, 0.0563], ["Ga", 0.5004, 0.334, 0.056], ["Ga", 0.668, 0.6672, 0.0556], ["Ga", 0.834, 0.9995, 0.056], ["Ga", 0.667, 0.1676, 0.0562], ["Ga", 0.8342, 0.5017, 0.0558], ["Ga", 0.0001, 0.8337, 0.0552], ["Ga", 0.0002, 0.3339, 0.0568], ["N", 0.0, 0.5, 0.0701], ["N", 0.1667, 0.8333, 0.0701], ["N", 0.0, 0.0, 0.0701], ["N", 0.1667, 0.3333, 0.0701], ["N", 0.3333, 0.6667, 0.0701], ["N", 0.3333, 0.1667, 0.0701], ["N", 0.5, 0.5, 0.0701], ["N", 0.6667, 0.8333, 0.0701], ["N", 0.5, 0.0, 0.0701], ["N", 0.6667, 0.3333, 0.0701], ["N", 0.8333, 0.6667, 0.0701], ["N", 0.8333, 0.1667, 0.0701], ["Ga", 0.0, 0.5, 0.1124], ["Ga", 0.1667, 0.8333, 0.1124], ["Ga", 0.0, 0.0, 0.1124], ["Ga", 0.1667, 0.3333, 0.1124], ["Ga", 0.3333, 0.6667, 0.1124], ["Ga", 0.3333, 0.1667, 0.1124], ["Ga", 0.5, 0.5, 0.1124], ["Ga", 0.6667, 0.8333, 0.1124], ["Ga", 0.5, 0.0, 0.1124], ["Ga", 0.6667, 0.3333, 0.1124], ["Ga", 0.8333, 0.6667, 0.1124], ["Ga", 0.8333, 0.1667, 0.1124], ["N", 0.1667, 0.6667, 0.1263], ["N", 0.3333, 1.0, 0.1263], ["N", 0.1667, 0.1667, 0.1263], ["N", 0.3333, 0.5, 0.1263], ["N", 0.5, 0.8333, 0.1263], ["N", 0.5, 0.3333, 0.1263], ["N", 0.6667, 0.6667, 0.1263], ["N", 0.8333, 1.0, 0.1263], ["N", 0.6667, 0.1667, 0.1263], ["N", 0.8333, 0.5, 0.1263], ["N", 0.0, 0.8333, 0.1263], ["N", 1.0, 0.3333, 0.1263], ["Ga", 0.1667, 0.6667, 0.1686], ["Ga", 0.3333, 1.0, 0.1686], ["Ga", 0.1667, 0.1667, 0.1686], ["Ga", 0.3333, 0.5, 0.1686], ["Ga", 0.5, 0.8333, 0.1686], ["Ga", 0.5, 0.3333, 0.1686], ["Ga", 0.6667, 0.6667, 0.1686], ["Ga", 0.8333, 1.0, 0.1686], ["Ga", 0.6667, 0.1667, 0.1686], ["Ga", 0.8333, 0.5, 0.1686], ["Ga", 0.0, 0.8333, 0.1686], ["Ga", 1.0, 0.3333, 0.1686], ["N", 0.0, 0.5, 0.1825], ["N", 0.1667, 0.8333, 0.1825], ["N", 0.0, 0.0, 0.1825], ["N", 0.1667, 0.3333, 0.1825], ["N", 0.3333, 0.6667, 0.1825], ["N", 0.3333, 0.1667, 0.1825], ["N", 0.5, 0.5, 0.1825], ["N", 0.6667, 0.8333, 0.1825], ["N", 0.5, 0.0, 0.1825], ["N", 0.6667, 0.3333, 0.1825], ["N", 0.8333, 0.6667, 0.1825], ["N", 0.8333, 0.1667, 0.1825], ["Ga", 0.0, 0.5, 0.2249], ["Ga", 0.1667, 0.8333, 0.2249], ["Ga", 0.0, 0.0, 0.2249], ["Ga", 0.1667, 0.3333, 0.2249], ["Ga", 0.3333, 0.6667, 0.2249], ["Ga", 0.3333, 0.1667, 0.2249], ["Ga", 0.5, 0.5, 0.2249], ["Ga", 0.6667, 0.8333, 0.2249], ["Ga", 0.5, 0.0, 0.2249], ["Ga", 0.6667, 0.3333, 0.2249], ["Ga", 0.8333, 0.6667, 0.2249], ["Ga", 0.8333, 0.1667, 0.2249], ["N", 0.1667, 0.6667, 0.2387], ["N", 0.3333, 1.0, 0.2387], ["N", 0.1667, 0.1667, 0.2387], ["N", 0.3333, 0.5, 0.2387], ["N", 0.5, 0.8333, 0.2387], ["N", 0.5, 0.3333, 0.2387], ["N", 0.6667, 0.6667, 0.2387], ["N", 0.8333, 1.0, 0.2387], ["N", 0.6667, 0.1667, 0.2387], ["N", 0.8333, 0.5, 0.2387], ["N", 0.0, 0.8333, 0.2387], ["N", 1.0, 0.3333, 0.2387], ["H", 0.3333, 1.0, 0.2608], ["H", 0.1667, 0.1667, 0.2608], ["H", 0.3333, 0.5, 0.2608], ["H", 0.5, 0.8333, 0.2608], ["H", 0.6667, 0.6667, 0.2608], ["H", 0.6667, 0.1667, 0.2608], ["H", 0.8333, 0.5, 0.2608], ["H", 0.0, 0.8333, 0.2608], ["H", 1.0, 0.3333, 0.2608], ["N", 0.4807, 0.0968, 0.8583], ["Be", 0.2692, 0.0176, 0.6662], ["N", 0.6451, 0.3072, 0.649], ["Sc", 0.6791, 0.6807, 0.9317], ["O", 0.6044, 0.9054, 0.8301], ["O", 0.8328, 0.1624, 0.6468], ["N", 0.8651, 0.6928, 0.6496], ["Be", 0.827, 0.8511, 0.7189], ["Sc", 0.9367, 0.3199, 0.8303], ["Be", 0.1746, 0.8072, 0.8972], ["O", 0.0058, 0.619, 0.7536], ["Sc", 0.6702, 0.1851, 0.8839], ["O", 0.3019, 0.7758, 0.9008], ["Sc", 0.4909, 0.6504, 0.6697], ["O", 0.5109, 0.5072, 0.6452], ["Sc", 0.5051, 0.3511, 0.9331], ["Be", 0.162, 0.7917, 0.8059], ["Sc", 0.6683, 0.1688, 0.9445], ["Sc", 0.2778, 0.4331, 0.8883], ["N", 0.5283, 0.8196, 0.6974], ["O", 0.7045, 0.7188, 0.7336], ["Sc", 0.8232, 0.4954, 0.6591], ["N", 0.0957, 0.4103, 0.8635], ["O", 0.829, 0.5077, 0.7011], ["Be", 0.3942, 0.7034, 0.8935], ["Be", 0.6984, 0.2218, 0.7701], ["Sc", 0.8777, 0.5509, 0.8053], ["O", 0.1696, 0.6861, 0.697], ["Sc", 0.4337, 0.8866, 0.852], ["O", 0.497, 0.021, 0.9622], ["Sc", 0.6959, 0.9824, 0.6718], ["N", 0.2584, 0.9746, 0.7016], ["O", 0.031, 0.6808, 0.9112], ["O", 0.7868, 0.328, 0.7957], ["Be", 0.3075, 0.2905, 0.831], ["O", 0.3035, 0.3021, 0.9169], ["Sc", 0.3352, 0.0174, 0.938], ["O", 0.8533, 0.3638, 0.9032], ["O", 0.9947, 0.0014, 0.9577], ["Sc", 0.4819, 0.3344, 0.6638], ["O", 0.5331, 0.0037, 0.6468], ["Sc", 0.8172, 0.997, 0.9369], ["Sc", 0.0867, 0.2215, 0.7887], ["Be", 0.0142, 0.4088, 0.893], ["Sc", 0.8459, 0.6338, 0.7351], ["Sc", 0.4468, 0.1275, 0.7223], ["Sc", 0.3139, 0.0998, 0.7911], ["Be", 0.6073, 0.1551, 0.6623], ["N", 0.4165, 0.6796, 0.8601], ["Sc", 0.4357, 0.6712, 0.7321], ["N", 0.8323, 0.8507, 0.9092], ["O", 0.8524, 0.9423, 0.8481], ["O", 0.2174, 0.1116, 0.8343], ["O", 0.4333, 0.6147, 0.9143], ["O", 0.4546, 0.5068, 0.7637], ["Be", 0.7772, 0.0318, 0.8337], ["O", 0.3249, 0.1849, 0.9608], ["O", 0.7557, 0.1689, 0.8478], ["N", 0.2494, 0.3862, 0.8122], ["O", 0.4729, 0.3259, 0.7053], ["Sc", 0.0567, 0.7857, 0.6805], ["Sc", 0.1766, 0.5171, 0.6782], ["Sc", 0.0168, 0.8567, 0.9313], ["Be", 0.3837, 0.4259, 0.7935], ["O", 0.3244, 0.641, 0.9625], ["Sc", 0.6408, 0.6899, 0.7759], ["O", 0.8137, 0.9848, 0.7095], ["O", 0.0187, 0.7707, 0.817], ["O", 0.97, 0.9757, 0.6472], ["N", 0.3316, 0.6638, 0.6503], ["N", 0.1988, 0.9634, 0.9021], ["N", 0.3016, 0.1626, 0.65], ["O", 0.2326, 0.8871, 0.7781], ["N", 0.5249, 0.1048, 0.7881], ["O", 0.5163, 0.1887, 0.9158], ["Be", 0.407, 0.5843, 0.9467], ["O", 0.9624, 0.3227, 0.6936], ["O", 0.6758, 0.8311, 0.9593], ["Sc", 0.7748, 0.3043, 0.7135], ["O", 0.2815, 0.6725, 0.7565], ["O", 0.7875, 0.1746, 0.7468], ["N", 0.1774, 0.8381, 0.958], ["O", 0.6003, 0.6575, 0.8201], ["O", 0.0135, 0.4878, 0.9605], ["Be", 0.8403, 0.825, 0.6513], ["Sc", 0.628, 0.9791, 0.7307], ["Sc", 0.1315, 0.0222, 0.7345], ["O", 0.118, 0.3244, 0.6483], ["Sc", 0.8451, 0.5112, 0.9281], ["N", 0.0761, 0.0353, 0.7799], ["O", 0.4284, 0.9389, 0.739], ["O", 0.0934, 0.3317, 0.7535], ["Sc", 0.4335, 0.8931, 0.783], ["N", 0.3404, 0.5178, 0.7013], ["Sc", 0.0166, 0.9546, 0.8202], ["Be", 0.0809, 0.3956, 0.9481], ["O", 0.7381, 0.5692, 0.7759], ["N", 0.4606, 0.3332, 0.8083], ["Sc", 0.5463, 0.3699, 0.7665], ["Sc", 0.6123, 0.2272, 0.8228], ["Sc", 0.2274, 0.5528, 0.8325], ["N", 0.3442, 0.1963, 0.7524], ["Sc", 0.3143, 0.3418, 0.7247], ["N", 0.0523, 0.5189, 0.8089], ["Be", 0.2336, 0.2499, 0.9465], ["Sc", 0.1808, 0.6668, 0.939], ["Sc", 0.9649, 0.1916, 0.7235], ["O", 0.9841, 0.4629, 0.6472], ["O", 0.2929, 0.7929, 0.8213], ["O", 0.3814, 0.3498, 0.8627], ["Sc", 0.3278, 0.1313, 0.8737], ["O", 0.8325, 0.163, 0.962], ["O", 0.5709, 0.8273, 0.7647], ["O", 0.9176, 0.142, 0.8134], ["O", 0.1545, 0.3185, 0.9619], ["O", 0.496, 0.5183, 0.9595], ["Sc", 0.3595, 0.8421, 0.6737], ["N", 0.1307, 0.1747, 0.7088], ["O", 0.6683, 0.5075, 0.9128], ["Sc", 0.1212, 0.1551, 0.6654], ["O", 0.7301, 0.4521, 0.8386], ["N", 0.6255, 0.123, 0.6961], ["O", 0.6504, 0.2978, 0.7452], ["Sc", 0.0939, 0.5094, 0.7669], ["O", 0.1285, 0.4526, 0.9177], ["O", 0.6802, 0.355, 0.9593], ["N", 0.9668, 0.831, 0.717], ["O", 0.6973, 0.0627, 0.9117], ["O", 0.6925, 0.8212, 0.6472], ["Be", 0.5516, 0.7461, 0.8376], ["Sc", 0.2096, 0.7928, 0.7368], ["Be", 0.8401, 0.8929, 0.8776], ["O", 0.8399, 0.6733, 0.9563], ["Sc", 0.5693, 0.4808, 0.8404], ["Be", 0.9577, 0.3047, 0.658], ["N", 0.2101, 0.8705, 0.6491]]}, "definitions": "The barrier for holes is the channel's valence edge less the insulator's, and that for electrons is the insulator's conduction edge less the channel's. By our own rule, the glass's valence edge passes over one filled level for every 20 anions, which in oxides usually puts it 0.2 to 0.7 eV under the highest, and with nitrogen can put it further. Its conduction edge passes over up to as many empty levels that are spread over fewer than ten atoms.", "run_times": ["r²SCAN and HSE06 on the channel's crystal (4 atoms): 11 s on 16 vCPUs (Intel Xeon).", "melt, quench and vibrations of the glass with PET-MAD, 6 runs (124 atoms): 1,016 to 3,190 s each on 4 vCPUs (AMD EPYC, Intel Xeon).", "r²SCAN relaxation of the glass in the DFT code, 6 runs (124 atoms): 239 to 608 s each on 16 vCPUs (Intel Xeon).", "levels of the glass in the DFT code, once with HSE06 and twice with dielectric-dependent PBE0, 6 runs (124 atoms): 340 to 691 s each on 16 vCPUs (Intel Xeon).", "melt and quench of the insulator on the channel with PET-MAD, 10 runs (304 atoms): 1,452 to 1,900 s each on 16 vCPUs (AMD EPYC).", "r²SCAN relaxation of the stack in the DFT code, 10 runs (394 atoms): 352 to 1,134 s each on 16 vCPUs (Intel Xeon)."]}